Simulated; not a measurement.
{"formula": "In2AlCrSe6", "space_group": "C2/c", "property": "refractive index and optical absorption", "method": {"name": "r²SCAN by independent particles, moved to HSE06's gap, without excitons, local fields, phonons or spin–orbit coupling", "program": "dft", "known_error": "We have no test on magnets, and in our tests on 54 other crystals with direct gaps over 1.2 eV, it missed the refractive index measured below the gap by 3% on average."}, "notes": ["In a magnet one shift for all transitions is crude, and those within an ion's own shell, which colour many such crystals, are missing.", "Spin–orbit coupling, which is left out, may change the gap and this spectrum.", "HSE06 can open a false gap in a magnetic chalcogenide, pnictide or intermetallic compound of V, Cr, Fe, Co or Ni that is really a metal, or make a real gap far too wide: in one of our tests three times the measured one.", "The onsets share the error of HSE06's gap. In our tests on 44 magnetic insulators of 3d metals, HSE06 missed the measured gap, mostly an edge of absorption, by 0.7 eV on average, and was usually too wide.", "The remaining notes are on the crystal's structure and ground state.", "r²SCAN can choose the wrong magnetic order, or give one to a crystal that really has none."], "caution": "The crystal's structure or ground state is in some doubt; see the notes after the results.", "structure": {"cell": {"a": 12.681, "b": 11.6, "c": 6.72, "beta": 99.46}, "sites": [["In", "8f", 0.179, 0.0975, 0.2906], ["Al", "4e", 0, 0.7494, 0.25], ["Cr", "4e", 0, 0.4159, 0.25], ["Se", "8f", 0.1055, 0.4165, 0.614], ["Se", "8f", 0.1176, 0.2788, 0.0874], ["Se", "8f", 0.1302, 0.1046, 0.6455]], "relaxed_in": "r²SCAN", "starting_structure": "a calculated one from the Alexandria database"}, "values": {"refractive_index_at_long_wavelengths": 2.96, "electronic_permittivity": 8.77, "refractive_index_at_589_nm": 3.41, "refractive_index_at_589_nm_by_polarisation": {"perpendicular to the bc plane": 3.18, "along c": 3.41, "along b": 3.65}, "birefringence_at_long_wavelengths": 0.122, "birefringence_at_589_nm": 0.466, "abbe_number": null, "onset_of_direct_absorption_at_1_per_μm_eV": 1.55, "onset_above_band_gap_eV": 0.18, "onset_of_direct_absorption_at_10_per_μm_eV": 1.99, "direct_absorption_at_589_nm_per_μm": 11, "efficiency_of_an_ideal_solar_cell_0.5_μm_thick_by_direct_absorption_percent": 27.2}, "ground_state": {"method": "r²SCAN", "program": "dft", "energy_above_hull_meV_per_atom": 78, "magnetic_order": "antiferromagnetic"}, "notes_on_the_results": {"notes": ["Every transition is moved up by 0.41 eV, which makes the least direct gap 1.41 eV, as in HSE06. The band gap in HSE06 is 1.37 eV, and without phonons nothing is absorbed between the two.", "The transition across r²SCAN's least direct gap is forbidden or nearly so: its Kane energy 2|p|²/m is under 0.01 eV. The first transition at that point whose mean Kane energy is 1 eV or more lies 1.19 eV higher.", "Some polarisation reaches 1 per μm at 1.52 eV, and at 1.68 eV all of them do, a spread of 0.16 eV. The first polarisation lies at 28° from a and the last along b, 90° apart.", "Up to 8 eV, the mean ε₂, smoothed by 0.1 eV, has a peak of 8.7 at 4.0 eV.", "Light of 589 nm lies above the direct gap, so the index there is the real part of a complex one, which we haven't tested and which can change fast with the wavelength. The mean index doesn't rise from 656 nm to 486, where it is 3.54 and 3.54, so it has no Abbe number.", "Sunlight (AM1.5G) offers 34.0 mA/cm² above the band gap of 1.37 eV, of which a film 500 nm thick on a mirror, with no reflection at its front, absorbs 27.6. With only the radiative loss of a perfect absorber with that gap, a film's efficiency would be 27.2%.", "The remaining notes are on the crystal's structure and ground state.", "Without a U, the gap in r²SCAN of a compound with moments on an open d shell can be several times too narrow."]}, "run_times": {"this_property": ["HSE06 single point with band energies (40 atoms, 4 k-points, bands at 9 k-points, spin-polarised): 1.7 min on 32 vCPUs (AMD EPYC).", "r²SCAN single point with independent-particle optics (40 atoms, 48 k-points, 12-point k-mesh for the optics, 476 bands, k·p interpolation between the k-points, spin-polarised): 4.1 min on 16 vCPUs (AMD EPYC).", "r²SCAN single point with independent-particle optics (40 atoms, 48 k-points, 1 k-point for the optics, 79 empty bands, spin-polarised): 2.2 min on 16 vCPUs (AMD EPYC).", "Together these used 2.6 vCPU-hours."]}}